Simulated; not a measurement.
{"formula": "Hf3Pt5", "space_group": "P4/mmm", "property": "electric field gradients and quadrupole couplings", "method": {"name": "r²SCAN", "program": "dft", "known_error": "These runs use's own PAW data, which differ from the ground state's."}, "notes": ["The gradients are for atoms at rest. Vzz is the tensor's principal value of largest size. A coupling is the size of eQVzz/h, for the isotope's tabulated quadrupole moment Q (Stone, IAEA, INDC(NDS)-0833, 2021). A site's number counts its element's sites in the structure's order.", "Spin–orbit coupling is left out, which can move the gradients at and beside Hf and Pt. In our tests it moved some heavy elements' by next to nothing, and Bi's in Bi₂Se₃ by over half."], "caution": "Some of these results are doubtful; see the notes after them.", "values": {"sites": {"Hf1": {"Vzz_1e21_V_per_m2": 3.63, "asymmetry": 0.0, "isotope": "177Hf", "quadrupole_coupling_size_MHz": 296, "highest_NQR_line_MHz": 63.4}, "Hf2": {"Vzz_1e21_V_per_m2": 4.5, "asymmetry": 0.0, "isotope": "177Hf", "quadrupole_coupling_size_MHz": 367, "highest_NQR_line_MHz": 78.6}, "Pt1": {"Vzz_1e21_V_per_m2": -18.3, "asymmetry": 0.0, "Vzz_axis": "along c (towards a neighbouring Pt)"}, "Pt2": {"Vzz_1e21_V_per_m2": -22.5, "asymmetry": 0.0, "Vzz_axis": "along c (along its bonds to Hf and Pt)"}, "Pt3": {"Vzz_1e21_V_per_m2": -23.0, "asymmetry": 0.0, "Vzz_axis": "along c (along its bonds to Hf and Pt)"}}}, "structure": {"cell": {"a": 3.465, "c": 11.618}, "sites": [["Hf", "1a", 0, 0, 0], ["Hf", "2h", 0.5, 0.5, 0.3598], ["Pt", "1b", 0, 0, 0.5], ["Pt", "2g", 0, 0, 0.2563], ["Pt", "2h", 0.5, 0.5, 0.1199]], "relaxed_in": "r²SCAN", "starting_structure": "a calculated one from the Alexandria database"}, "ground_state": {"method": "r²SCAN", "program": "dft", "energy_above_hull_meV_per_atom": 19, "magnetic_order": "none"}, "notes_on_the_results": {"notes": ["By Löwdin's projections in the DFT code, Pt1's d orbitals hold 8.94 electrons, and dxy + dx²−y² − (dxz + dyz)/2 − dz² is +0.10, with z along the axis of Vzz; Pt2's d orbitals hold 8.95 electrons, and dxy + dx²−y² − (dxz + dyz)/2 − dz² is +0.02, with z along the axis of Vzz; Pt3's d orbitals hold 9.00 electrons, and dxy + dx²−y² − (dxz + dyz)/2 − dz² is +0.04, with z along the axis of Vzz. These counts move charge from anions to cations, so they compare only between sites with like neighbours, and to about 0.03 electron. A positive imbalance makes Vzz more positive, but uneven p orbitals, which aren't counted, often outweigh it.", "The gradient at Pt1, Pt2 and Pt3 is what is left of large parts that cancel.", "At Hf1 and Hf2, a coarser mesh of k-points may change the gradient by up to a quarter, or by 0.04 × 10²¹ V/m² where it is small.", "We haven't compared a gradient at Pt1, Pt2 and Pt3 with measurement, so the known error doesn't cover it."]}, "run_times": {"this_property": ["r²SCAN single point with electric field gradients (8 atoms, 2,890 k-points): 1.7 min on 4 vCPUs (Intel Xeon).", "r²SCAN single point with electric field gradients on a coarser k-mesh as a check (8 atoms, 1,296 k-points): 86 s on 4 vCPUs (Intel Xeon).", "r²SCAN single point (8 atoms, 588 k-points): 28 s on 4 vCPUs (AMD EPYC).", "Together these used 14 vCPU-minutes."]}}